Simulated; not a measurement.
{"material": "amorphous SiO₂/largely crystalline HfO₂ with an oxide layer of Bi, at 10.9×10¹⁴ cations/cm²", "family": "thinner and thicker dipole layers between amorphous silica and largely crystalline hafnia", "design": {"dopant": "Bi", "codopant": null, "share": 50, "cations": 12}, "added_cations_1e14_per_cm2": {"Bi": 10.88}, "method": "Learned potentials made this structure. NEP89 quenched the two films, and PET-MAD relaxed them, and then, with every mass set to 25 u, melted the middle of the stack at 5000 K, held it at 3200 K for 4.5 ps, cooled it to 1400 K in 9 ps and then to 100 K, and relaxed it. r²SCAN at 500 eV (PAW, Γ point, dipole correction) then relaxed it for up to 12 steps, towards 0.12 eV/Å. Atoms tagged 0 stayed where the potentials put them, and those tagged 2 moved as one body. The undoped stacks' and crystalline oxides' values were calculated beforehand in the DFT code, with the same PAW files. A threshold shift is the vacuum step of a blank, which is the same stack with a layer of HfO₂, less this stack's. The blank's layer has as many cations as this one. What HSE06 adds to the blank is taken from a blank with eight. No cell was tested for whether bonds still join the silica to the hafnia.", "check_against_measurements": "At this dose the method failed its check. With La, Al and Y, mean shifts from the blank were 0.37 V off, where predicting no shift gives 0.29, though the three came out in the measured order. From the stack with no layer, which wasn't the check's zero, they were 0.20 V off. The measured values were interpolated or scaled from other doses, and the other elements and quantities are unchecked at this one. No measured shift was compared for Bi.", "limits": "There is no silicon channel, gate metal or fixed charge, and the layer was put at the interface by hand. The potentials have no explicit long-range electrostatics. PET-MAD's energies favour large dipoles more than r²SCAN's do, so it probably exaggerates differences between layers. The slab's free faces can set its gap. The melt's height is fixed by an assumed volume for each oxide, which the added thickness mostly repeats.", "note": "This is one small glass. Its step scatters from glass to glass by 0.6 to 1.2 V, depending on the layer, so only the mean of many is a prediction. A state's shares are as the DFT code divides it among the atoms, and another division would give other shares.", "zero_of_the_shifts": "The blank only adds HfO₂ to HfO₂, which should shift nothing, yet its vacuum step lies 0.41 ± 0.05 V from that of the stack with no layer, for an unknown cause. So the zero of these shifts is unsure by about that much, and those from the blank were mostly more negative than the measured ones.", "threshold_shift_of_all_cells_V": {"mean": -0.987, "standard_error": 0.062, "cells": 127, "mean_from_the_stack_with_no_layer": -0.577}, "r2SCAN": {"vacuum_step_hafnia_less_silica_eV": -0.435, "slab_gap_eV": 3.0, "highest_filled_state_shares": {"O": 0.95, "Si": 0.0, "Hf": 0.04, "Bi": 0.01}, "lowest_empty_state_shares": {"O": 0.42, "Si": 0.0, "Hf": 0.08, "Bi": 0.5}, "threshold_shift_V": -1.369, "largest_force_left_eV_per_angstrom": 0.796, "dopants": {"Bi": {"effective_coordination_number": 3.75, "oxygen_bond_angstrom": 2.204, "share_of_its_oxygens_on_Si": 0.53, "share_of_its_oxygens_on_Hf": 0.39}}, "Si_O_Si_bridges": 37, "oxygens_on_one_Si": 22, "O_O_bonds": 0}, "structure_from_the_learned_potentials": {"cell_angstrom": [10.5, 10.5, 31.0], "elements": "O O Si O O O O O O Si Si O Si Si Si O O O Si O O O Si O O O Si Si O O Si O O O Si O Si O O Si O O O O O Si O Si O Si Si O O Si Si Si O O O O O Si O O O O Si Si O O O O Hf Hf O Hf O O Hf O Hf O O Hf Hf O Hf O Hf O O O O O O Hf O O O O O Hf O Hf O O Hf Hf O O Hf O O O O O O O O O Hf O O O O Hf O O Hf Hf Hf O O Hf O Hf Hf O O O O O Hf O Bi Bi O Bi O O O O O Bi Bi Bi O Bi O Bi O O O O O Bi O Bi Bi O O Bi O O", "tags": "100001000111110101000100000111101001000111011101100111001001000100101010111212121111222121222211111122111121212122212122121122121111222222221122111111111111111111111111111111", "positions_angstrom": [[5.221, 4.243, 10.021], [2.27, 1.735, 8.272], [4.449, 5.534, 6.075], [8.019, 7.15, 5.082], [8.524, 3.012, 6.307], [10.153, 5.567, 10.183], [5.318, 6.712, 5.334], [0.569, 9.319, 8.522], [6.514, 10.289, 7.572], [2.866, 0.73, 9.428], [0.989, 9.301, 11.229], [5.992, 8.617, 9.759], [1.878, 4.186, 11.443], [10.056, 2.577, 15.217], [6.81, 8.898, 8.39], [1.788, 9.723, 19.712], [5.598, 1.404, 5.709], [8.336, 9.062, 8.995], [6.651, 0.181, 5.974], [6.735, 7.722, 7.28], [9.37, 0.597, 7.726], [10.024, 1.013, 14.777], [8.494, 4.187, 7.419], [1.124, 5.967, 8.198], [9.398, 8.479, 6.773], [2.342, 7.92, 7.051], [1.857, 1.486, 6.684], [9.959, 3.902, 9.999], [4.146, 1.256, 10.207], [4.662, 0.103, 17.234], [7.954, 2.663, 17.589], [7.057, 4.287, 8.12], [3.277, 3.41, 11.703], [2.818, 5.676, 5.981], [5.484, 4.293, 8.464], [1.2, 4.779, 12.764], [4.62, 2.615, 6.207], [8.17, 0.663, 5.538], [8.886, 5.684, 7.003], [5.888, 8.847, 11.412], [1.802, 9.249, 12.684], [6.809, 7.897, 12.409], [1.88, 10.378, 6.453], [4.34, 8.589, 11.8], [0.941, 3.332, 10.398], [1.068, 6.318, 9.808], [4.791, 5.529, 7.67], [0.801, 9.9, 18.447], [5.019, 7.152, 14.255], [1.972, 9.331, 7.686], [1.638, 6.504, 6.731], [8.907, 3.38, 11.078], [5.743, 2.8, 12.083], [6.608, 7.052, 13.813], [9.27, 1.555, 6.403], [6.573, 7.714, 5.66], [1.144, 7.818, 10.481], [0.367, 1.914, 6.126], [4.869, 4.063, 5.475], [0.992, 3.19, 15.666], [4.868, 2.918, 7.809], [9.285, 6.987, 6.121], [3.149, 9.836, 8.678], [8.682, 8.386, 20.003], [9.59, 3.572, 8.447], [6.321, 9.27, 5.188], [4.801, 4.04, 11.601], [9.541, 9.507, 8.029], [1.832, 0.132, 10.582], [3.066, 2.214, 5.887], [2.299, 5.528, 10.525], [0.346, 6.641, 5.729], [5.092, 1.882, 21.386], [9.597, 1.717, 20.239], [0.052, 8.752, 21.753], [3.112, 0.774, 24.381], [7.98, 0.484, 20.286], [8.362, 9.866, 23.902], [4.785, 9.269, 21.869], [6.611, 7.461, 25.915], [6.058, 0.241, 18.668], [8.597, 5.896, 20.318], [9.993, 0.602, 22.133], [5.287, 4.304, 18.531], [10.112, 6.022, 24.392], [3.108, 4.648, 25.866], [8.365, 3.357, 25.488], [7.159, 7.662, 15.302], [4.863, 8.609, 25.486], [1.255, 1.8, 20.734], [1.363, 7.138, 24.1], [4.861, 1.893, 24.095], [4.862, 7.14, 24.097], [3.11, 9.898, 25.849], [1.181, 1.76, 12.719], [9.815, 6.938, 18.979], [6.601, 5.955, 22.323], [4.788, 7.318, 20.643], [10.308, 5.652, 17.44], [10.239, 5.946, 22.365], [10.11, 7.46, 25.915], [3.112, 6.021, 24.392], [4.876, 0.004, 20.314], [1.509, 10.366, 21.61], [3.344, 0.648, 22.269], [5.278, 2.362, 19.296], [6.611, 6.024, 24.389], [6.921, 7.294, 19.915], [10.116, 2.208, 25.908], [4.878, 6.078, 17.424], [8.362, 8.612, 25.487], [3.024, 5.946, 22.286], [8.367, 4.616, 23.909], [1.366, 1.892, 24.09], [1.358, 9.864, 23.902], [6.324, 0.591, 22.354], [6.614, 9.904, 25.858], [2.796, 8.638, 21.886], [4.868, 9.865, 23.903], [10.117, 4.65, 25.866], [1.252, 7.188, 21.884], [3.112, 2.204, 25.915], [1.732, 10.22, 17.099], [0.176, 8.486, 17.975], [4.858, 4.614, 23.909], [4.862, 3.357, 25.49], [7.957, 6.837, 18.024], [6.613, 4.651, 25.86], [8.518, 9.59, 21.639], [8.163, 4.603, 21.745], [4.837, 5.117, 21.649], [9.662, 3.323, 21.521], [8.361, 7.141, 24.098], [10.114, 0.773, 24.382], [6.612, 2.211, 25.911], [1.362, 8.608, 25.486], [6.612, 0.775, 24.383], [3.115, 7.458, 25.918], [10.112, 9.902, 25.857], [8.364, 1.892, 24.095], [3.585, 4.962, 19.611], [7.34, 1.191, 17.498], [1.365, 3.357, 25.488], [1.362, 4.613, 23.907], [8.262, 5.681, 16.254], [3.067, 1.243, 16.612], [6.791, 3.8, 17.279], [5.27, 7.99, 16.455], [1.192, 6.576, 19.966], [4.833, 5.453, 12.31], [8.634, 2.987, 19.013], [10.108, 6.024, 14.814], [6.182, 5.27, 19.893], [1.126, 9.19, 15.092], [9.667, 1.281, 12.568], [3.396, 6.993, 12.87], [6.406, 3.433, 21.707], [9.425, 5.172, 12.867], [9.41, 3.316, 13.886], [6.244, 1.561, 10.479], [2.796, 0.162, 14.821], [6.722, 8.568, 21.608], [6.164, 8.708, 18.529], [9.02, 2.965, 16.406], [6.323, 10.391, 11.706], [2.95, 0.732, 12.669], [7.383, 5.651, 13.786], [1.53, 3.76, 21.58], [1.272, 5.369, 15.918], [10.327, 0.635, 18.697], [2.416, 7.599, 15.252], [3.274, 7.003, 19.131], [10.008, 9.793, 11.496], [3.736, 3.345, 21.742]]}, "structure_after_r2SCAN": {"cell_angstrom": [10.5, 10.5, 31.0], "elements": "O O Si O O O O O O Si Si O Si Si Si O O O Si O O O Si O O O Si Si O O Si O O O Si O Si O O Si O O O O O Si O Si O Si Si O O Si Si Si O O O O O Si O O O O Si Si O O O O Hf Hf O Hf O O Hf O Hf O O Hf Hf O Hf O Hf O O O O O O Hf O O O O O Hf O Hf O O Hf Hf O O Hf O O O O O O O O O Hf O O O O Hf O O Hf Hf Hf O O Hf O Hf Hf O O O O O Hf O Bi Bi O Bi O O O O O Bi Bi Bi O Bi O Bi O O O O O Bi O Bi Bi O O Bi O O", "tags": "100001000111110101000100000111101001000111011101100111001001000100101010111212121111222121222211111122111121212122212122121122121111222222221122111111111111111111111111111111", "positions_angstrom": [[5.17, 4.265, 10.013], [2.27, 1.735, 8.272], [4.449, 5.534, 6.075], [8.019, 7.15, 5.082], [8.524, 3.012, 6.307], [10.101, 5.553, 10.16], [5.318, 6.712, 5.334], [0.569, 9.319, 8.522], [6.514, 10.289, 7.572], [2.81, 0.714, 9.46], [0.884, 9.295, 11.242], [5.956, 8.645, 9.726], [1.797, 4.21, 11.466], [9.572, 2.666, 15.347], [6.81, 8.898, 8.39], [0.918, 10.188, 19.724], [5.598, 1.404, 5.709], [8.335, 9.053, 8.988], [6.651, 0.181, 5.974], [6.735, 7.722, 7.28], [9.37, 0.597, 7.726], [9.574, 1.092, 14.923], [8.494, 4.187, 7.419], [1.124, 5.967, 8.198], [9.398, 8.479, 6.773], [2.342, 7.92, 7.051], [1.857, 1.486, 6.684], [9.929, 3.886, 10.007], [4.063, 1.281, 10.254], [4.102, 0.218, 17.447], [7.202, 3.016, 17.455], [7.057, 4.287, 8.12], [3.205, 3.468, 11.758], [2.818, 5.676, 5.981], [5.484, 4.293, 8.464], [1.036, 4.752, 12.759], [4.62, 2.615, 6.207], [8.17, 0.663, 5.538], [8.886, 5.684, 7.003], [5.805, 8.855, 11.368], [1.7, 9.177, 12.684], [6.738, 7.914, 12.329], [1.88, 10.378, 6.453], [4.25, 8.539, 11.687], [0.915, 3.323, 10.403], [1.006, 6.326, 9.811], [4.791, 5.529, 7.67], [0.026, 10.386, 18.396], [4.963, 7.341, 14.253], [1.972, 9.331, 7.686], [1.638, 6.504, 6.731], [8.86, 3.372, 11.067], [5.686, 2.858, 12.09], [6.535, 7.175, 13.786], [9.27, 1.555, 6.403], [6.573, 7.714, 5.66], [1.03, 7.823, 10.464], [0.367, 1.914, 6.126], [4.869, 4.063, 5.475], [0.418, 3.272, 15.978], [4.868, 2.918, 7.809], [9.285, 6.987, 6.121], [3.149, 9.836, 8.678], [8.054, 8.756, 20.129], [9.59, 3.572, 8.447], [6.321, 9.27, 5.188], [4.727, 4.071, 11.595], [9.541, 9.507, 8.029], [1.754, 0.116, 10.586], [3.066, 2.214, 5.887], [2.228, 5.559, 10.57], [0.346, 6.641, 5.729], [4.312, 2.382, 21.414], [8.9, 2.208, 20.146], [-0.64, 9.302, 21.85], [2.394, 1.343, 24.341], [7.309, 0.899, 20.224], [7.644, 10.435, 23.863], [4.08, 9.751, 21.88], [5.892, 8.03, 25.876], [5.523, 0.658, 18.868], [7.939, 6.299, 20.257], [9.26, 1.151, 22.076], [4.703, 4.742, 18.547], [9.393, 6.591, 24.353], [2.39, 5.217, 25.826], [7.647, 3.926, 25.449], [7.257, 7.824, 15.135], [4.145, 9.178, 25.447], [0.512, 2.323, 20.682], [0.645, 7.707, 24.06], [4.142, 2.462, 24.056], [4.144, 7.709, 24.058], [2.392, 10.467, 25.809], [0.994, 1.655, 12.86], [9.129, 7.394, 18.932], [5.924, 6.523, 22.241], [4.125, 7.77, 20.66], [9.809, 6.064, 17.486], [9.564, 6.491, 22.321], [9.392, 8.029, 25.875], [2.394, 6.59, 24.353], [4.127, 0.471, 20.331], [0.786, 10.899, 21.601], [2.604, 1.223, 22.247], [4.646, 2.838, 19.357], [5.893, 6.593, 24.35], [6.296, 7.684, 20.207], [9.398, 2.777, 25.869], [4.427, 6.682, 17.598], [7.644, 9.181, 25.448], [2.29, 6.477, 22.24], [7.649, 5.185, 23.87], [0.648, 2.461, 24.051], [0.639, 10.433, 23.862], [5.609, 1.136, 22.315], [5.896, 10.473, 25.819], [2.096, 9.192, 21.874], [4.149, 10.434, 23.863], [9.398, 5.219, 25.827], [0.565, 7.717, 21.809], [2.394, 2.773, 25.876], [1.102, 10.579, 17.124], [-0.696, 9.024, 17.883], [4.139, 5.183, 23.87], [4.143, 3.926, 25.451], [7.279, 7.243, 17.856], [5.894, 5.22, 25.821], [7.874, 10.074, 21.686], [7.376, 5.034, 21.707], [4.09, 5.62, 21.63], [8.899, 3.816, 21.425], [7.642, 7.71, 24.058], [9.396, 1.342, 24.343], [5.894, 2.78, 25.872], [0.644, 9.177, 25.447], [5.894, 1.344, 24.344], [2.396, 8.027, 25.879], [9.393, 10.471, 25.818], [7.645, 2.461, 24.056], [2.969, 5.467, 19.504], [6.521, 1.568, 17.431], [0.646, 3.926, 25.449], [0.644, 5.182, 23.868], [7.952, 5.88, 16.102], [2.675, 1.38, 16.605], [6.073, 4.183, 17.152], [5.527, 8.337, 16.756], [0.483, 7.178, 19.883], [4.768, 5.509, 12.27], [7.876, 3.391, 18.88], [9.874, 6.037, 14.821], [5.587, 5.616, 19.977], [0.65, 9.266, 15.372], [9.474, 1.265, 12.691], [3.413, 7.021, 12.87], [5.634, 3.92, 21.808], [9.288, 5.156, 12.848], [9.197, 3.324, 13.867], [6.138, 1.571, 10.512], [2.467, 0.054, 14.948], [6.053, 9.097, 21.712], [5.715, 9.14, 18.795], [8.306, 3.16, 16.265], [6.192, 10.393, 11.719], [2.742, 0.597, 12.83], [7.205, 5.707, 13.782], [0.759, 4.295, 21.566], [0.9, 5.529, 16.168], [9.609, 1.179, 18.554], [1.722, 7.663, 16.044], [2.74, 7.528, 18.978], [9.911, 9.805, 11.5], [2.959, 3.896, 21.686]]}, "run_times": ["melt and quench of 2 cells with the learned potential PET-MAD, 64 runs (174 atoms): 2,103 to 5,799 s each on 4 vCPUs (AMD EPYC, Intel Xeon).", "r²SCAN relaxation, 127 runs (174 atoms): 125 to 728 s each on 16 vCPUs (AMD EPYC, Intel Xeon).", "HSE06 single point, 4 runs (174 atoms): 515 to 901 s each on 16 vCPUs (AMD EPYC)."]}